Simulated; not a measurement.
{"formula": "MnFeSn", "space_group": "Cmcm", "property": "magnetic moments under pressure", "method": {"name": "r²SCAN, from cells of slightly less and more volume with the shape and atoms relaxed, at 0 K", "program": "dft", "known_error": "In our tests of r²SCAN on three strongly magnetic metals, the net moment's fall with pressure was within 12% of the measured one in two of them, but three times too small in YFe₂, and in 29 crystals whose d ln m/d ln V was 1 or more, another meta-GGA found no magnetic order in half, and typically differed by a factor of two in the rest."}, "notes": ["r²SCAN can give V, Cr or Mn moments that are too large, or that the real metal lacks, and may then make it far too soft. In one test, on ten metals in which a third or more of the atoms were of those elements and had at least 1 μB, three bulk moduli were 24 to 43% below the measured ones, and the rest within 18%.", "The values leave out spin–orbit coupling.", "The remaining notes are on the crystal's structure and ground state.", "r²SCAN puts the magnetic metals Cr, Fe and Co too low in energy beside many of their compounds, so one that has been made can seem unstable, most of all where that element is among its competing phases. r²SCAN puts grey tin, the reference for Sn, about 0.1 eV per atom too far below white tin, the metal (against the real difference in Mehl et al., arXiv:2010.07168). So a metal's formation energy can be about 0.1 eV too high for each Sn atom, as our fit to measured intermetallics also finds, with a wide scatter. That changes its energy above the hull only where elemental Sn is a competing phase.", "r²SCAN can give a metal moments that are too large, or that the real one lacks, and can choose the wrong order.", "r²SCAN's large moments on Mn made several metals' volumes over 5% too large in our tests."], "structure": {"cell": {"a": 4.245, "b": 8.14, "c": 5.547}, "sites": [["Mn", "4a", 0, 0, 0], ["Fe", "4c", 0, 0.3715, 0.25], ["Sn", "4c", 0, 0.6866, 0.25]], "relaxed_in": "r²SCAN", "starting_structure": "a guess, made by putting other elements into a known structure and scaling its cell"}, "values": {"log_moment_slope_with_log_volume": 0.57, "hydrostatic_bulk_modulus_GPa": 97.4}, "ground_state": {"method": "r²SCAN", "program": "dft", "energy_above_hull_meV_per_atom": 130, "magnetic_order": "antiferromagnetic"}, "notes_on_the_results": {"notes": ["With 2% less and more volume (steps of 0.02 in ln V), and the shape and atoms relaxed, in the same magnetic order, the pressure changes by +2.05 and −1.85 GPa, which is a bulk modulus of 97.4 GPa. Each 1% of volume changes a by 0.20%, b by 0.37% and c by 0.43%.", "The integral of the spin density's size, which is 2.22 μB per atom, changes by −1.16% when squeezed and by +1.14% when stretched, so d ln m/d ln V is 0.57.", "The remaining notes are on the crystal's structure and ground state.", "The crystal's relaxation began in space group P6_3/mmc with 6 atoms in the primitive cell, and didn't keep that symmetry."]}, "run_times": {"this_property": ["r²SCAN relaxation in a fixed cell, 6 runs (12 atoms, 480 k-points, spin-polarised): from 50 s (1 step) to 2.2 min (4 steps) on 16 vCPUs (AMD EPYC), summing to 8.6 min."]}}